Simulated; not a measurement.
{"formula": "Sr2InTaO6", "space_group": "P2_1/c", "property": "point defect", "of": {"defect": "In vacancy"}, "method": {"name": "HSE06 supercell at one k-point, with the atoms held where r²SCAN left them after a search in PBEsol, and corrected for its size", "program": "VASP 6.6.1, with our DFT code for the band gap and the permittivities, and pydefect 0.10.1 for the correction", "known_error": "This sort of defect wasn't checked systematically, but donors' levels deeper than 0.1 eV were 0.3 eV from measured ones on average, and anion vacancies' 0.5 eV; it binds localised holes less deeply than our study in r²SCAN, by up to 2 eV in the widest gaps."}, "notes": ["Charges from +3 to −3 were calculated, in a supercell of 80 atoms whose images lie 11.5 Å apart. There, at one mean-value k-point, away from Γ, VASP relaxed 59 defect structures with PBEsol, and then, with r²SCAN, the best at each charge that the defect held. A relaxation stops, often at its first step in the second functional, once it is predicted to gain under 4 meV more in the first or 8 meV in the second, and that gain is counted. One that runs out of steps may have up to 50 meV left. The size correction (after Kumagai and Oba) uses a static permittivity of 20 to 23 by axis.", "At a charge of −1 or above, the vacancy's holes can bond the anions around it in many ways. So further starting structures brought those anions together, or moved one towards the empty site. The most promising new structures, if any, were also relaxed in r²SCAN, and count where it finds them clearly lower. A still lower one isn't ruled out.", "Only the nearest neighbours are listed, so longer bonds may be left out.", "In such a compound of Ta, HSE06's gap may be too wide as well as too narrow, and the levels' depths err with it.", "The remaining notes are on the crystal's structure and ground state.", "In a wide-gap oxide of Ti, V, Nb, Ta, Mo or W, the gap in r²SCAN is typically 0 to 15% below the measured edge of absorption, by our tests."], "caution": "Some of these results are doubtful; see the notes after them.", "structure": {"cell": {"a": 5.735, "b": 5.766, "c": 9.933, "beta": 125.19}, "sites": [["Sr", "4e", 0.2555, 0.0292, 0.7496], ["In", "2a", 0, 0, 0], ["Ta", "2d", 0.5, 0, 0.5], ["O", "4e", 0.1913, 0.0158, 0.2606], ["O", "4e", 0.2623, 0.7064, 0.0352], ["O", "4e", 0.3327, 0.2264, 0.0375]], "relaxed_in": "r²SCAN", "starting_structure": "a measured one from the Crystallography Open Database"}, "values": {"host_band_gap_eV": 5.84, "stable_charges": null, "transition_levels": [{"charges": "+3/+1", "above_valence_band_eV": 1.18, "below_conduction_band_eV": 4.67}, {"charges": "+1/-3", "above_valence_band_eV": null, "below_conduction_band_eV": null}]}, "ground_state": {"method": "r²SCAN", "program": "our DFT code", "energy_above_hull_meV_per_atom": 0, "magnetic_order": "none"}, "notes_on_the_results": {"notes": ["VASP then ran HSE06 on seven of the defect's structures and on the perfect cell, with the atoms held. Those are the states that were stable in r²SCAN or might become so, and the hybrid hasn't tested any other charge. The valence-band top is the perfect cell's highest level, moved by r²SCAN's step from its k-point to the true top, and the gap of 5.8 eV is HSE06's by our DFT code. These values leave out spin–orbit coupling, which narrows the ground state's gap by 0.03 eV.", "The study in r²SCAN has these doubts. The closed shell at a charge of −1 came out unstable beside a stable open one, from whose structure it wasn't started. So a lower form or spin of it may have been missed, and its energy and levels aren't settled. With the Fermi level at the valence-band top, Ta on In's site and a distant vacancy of Ta together may cost less, so there this vacancy may turn into such a pair. By this method a hole also traps itself in the perfect crystal, by 0.59 eV, so no more than the rest of its depth binds it to the defect. The hybrid ran only on its structures, so a level beside a charge of −1 isn't settled here either.", "A hybrid can put a charge's structures and spins in another order than r²SCAN does, and tends to favour bonds between anions. So any other one that r²SCAN had relaxed was to be repeated too, if by r²SCAN's differences of energy it would come within 0.2 eV of being stable in HSE06, or within 0.8 eV where it has more such bonds than r²SCAN's choice. That added two runs, at a charge of +1 and 0, but none of them changes the stable states.", "As the Fermi level rises through the gap, the defect's charge seems to go from +3 to +1, then −3. (+3/+1) lies 1.18 eV above the valence-band top and 4.67 eV below the conduction-band bottom. It takes more than one electron at once (negative U), and there the charge +2 lies 0.30 eV higher. (+1/−3) isn't settled, and came out 1.46 eV above the valence-band top and 4.38 eV below the conduction-band bottom. It takes more than one electron at once (negative U), and there the charge 0 lies 0.01 eV higher, −1 lies 0.56 eV higher and −2 lies 0.33 eV higher.", "At a charge of −3, its 6 nearest O (at first 2.16 Å away) move about 0.1 Å outwards. At a charge of +1, one O atom nearby moves 1.9 Å, and then has 2 O at 1.44 to 1.48 Å. At a charge of +3, one O atom nearby moves 2.0 Å, into the empty site, and then has 2 O at 1.44 to 1.47 Å, while one other O atom moves 1.5 Å, and 4 atoms have between them formed 3 O–O bonds of 1.41 to 1.47 Å.", "At a charge of +2, HSE06 leaves a force of 2.2 eV/Å, net of any in the perfect cell, on an atom of a localised state that misses being stable by 0.30 eV, so that state might gain up to some tenths of an eV by relaxing. With self-interaction taken out, the study in r²SCAN traps a hole 1.46 eV from the valence-band top, at a charge of −2. Methods can differ by half an eV or more on such a carrier, even on one structure.", "Where this defect's charge is +3, +2 or +1, an atom has left its site, or a carrier lies some way off, so the defect has no clear centre. The size correction's point charge is then put at whichever of several places, among the defect's parts, makes the correction largest. One point charge describes so extended a defect only roughly, so those energies and their levels are less sure."]}, "run_times": {"this_property": ["Our DFT code, r²SCAN single point (20 atoms, 36 k-points): 16 s on 4 vCPUs (Intel Xeon).", "Our DFT code, HSE06 single point with band energies (20 atoms, 24 k-points, bands at 6 k-points): 62 s on 16 vCPUs (AMD EPYC).", "Our DFT code, r²SCAN single point with band energies (20 atoms, 64 k-points, bands at 4 k-points): 21 s on 4 vCPUs (Intel Xeon).", "Our DFT code, r²SCAN DFPT Γ-point phonons, permittivity and Born charges with their ground state (20 atoms, 36 k-points, further k-points of its own for the field's response): 56 s on 16 vCPUs (AMD EPYC).", "pydefect, finite-size charge corrections, 76 runs: 1 to 4 s each on 4 vCPUs, summing to 2.9 min.", "Its runs, timed or not, include those on the perfect crystal, and the semilocal search for the defect's structures."]}}